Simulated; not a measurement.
{"formula": "C7H7ClN2", "space_group": "Cc", "property": "spin–orbit splittings at the band edges", "method": {"name": "r²SCAN with spin–orbit coupling", "program": "dft", "known_error": "In our tests on 11 semiconductors with no atom heavier than tellurium, r²SCAN's split-off energies were typically 5% under the measured ones (in Carrier and Wei, arXiv:cond-mat/0403409), while its gaps are usually too narrow, and its spin splittings have had only one test against measurement (Sakano et al., arXiv:1205.3005)."}, "notes": ["The bands, and so the gap, were made self-consistent with spin–orbit coupling, with no atom moved.", "Coordinates of k are in the reciprocal axes of the conventional cell.", "The remaining notes are on the crystal's structure and ground state.", "In a crystal of molecules, the gap in r²SCAN+rVV10 was typically 35 to 45% narrower than by G₀W₀ in our tests."], "values": {"r²SCAN_gap_without_the_coupling_eV": 3.55, "r²SCAN_gap_with_the_coupling_eV": 3.54, "valence_top_at": "near k = (0.5, 0, −0.08)", "conduction_bottom_at": "Γ", "valence_spin_splitting_meV": 11, "conduction_spin_splitting_meV": 0, "conduction_spin_splitting_coefficient_α_eV_Å": "under 0.05"}, "structure": {"cell": {"a": 5.598, "b": 15.18, "c": 8.051, "beta": 94.59}, "sites": [["C", "4a", 0, 0.0318, 0], ["C", "4a", 0.0318, 0.0589, 0.4786], ["C", "4a", 0.1617, 0.091, 0.9413], ["C", "4a", 0.2258, 0.0888, 0.3944], ["C", "4a", 0.3566, 0.0604, 0.8613], ["C", "4a", 0.3691, 0.3825, 0.0482], ["C", "4a", 0.3878, 0.0295, 0.337], ["H", "4a", 0.1004, 0.2045, 0.2883], ["H", "4a", 0.1364, 0.1611, 0.9579], ["H", "4a", 0.2595, 0.2195, 0.4731], ["H", "4a", 0.4039, 0.1949, 0.3006], ["H", "4a", 0.3501, 0.4443, 0.5644], ["H", "4a", 0.4825, 0.1067, 0.8147], ["H", "4a", 0.5355, 0.0543, 0.2712], ["N", "4a", 0.2352, 0.3374, 0.1101], ["N", "4a", 0.2509, 0.1821, 0.3619], ["Cl", "4a", 0.2372, 0.2913, 0.6816]], "relaxed_in": "r²SCAN+rVV10", "starting_structure": "a measured one from the Crystallography Open Database"}, "ground_state": {"method": "r²SCAN+rVV10", "program": "dft", "energy_above_hull_meV_per_atom": 229, "magnetic_order": "none"}, "notes_on_the_results": {"notes": ["Without the coupling, neither edge is a threefold level that lies clear of the other bands, so no split-off energy is given.", "Spins at the valence edge: the band's two branches lie 11 meV apart, with their spins along [0 1 0]. The edge is a valley away from the k-points at which time reversal makes them meet, so it has no linear coefficient.", "Spins at the conduction edge: the band's two branches lie within 1 meV of each other. Near Γ they have no splitting that is linear in k, or one with a coefficient under 0.05 eV Å."]}, "run_times": {"this_property": ["r²SCAN single point (34 atoms, 24 k-points): 15 s on 4 vCPUs (AMD EPYC).", "r²SCAN single point (34 atoms, 128 k-points): 16 s on 16 vCPUs (AMD EPYC).", "r²SCAN single point with band energies, 3 runs (34 atoms, 24 k-points): from 7 s (bands at 15 k-points) to 13 s (bands at 68 k-points) on 16 vCPUs (AMD EPYC), summing to 28 s.", "r²SCAN+SOC single point with band energies (34 atoms, 24 k-points, with a search for the band edges over many further k-points): 55 s on 16 vCPUs (AMD EPYC).", "Together these used 27 vCPU-minutes."]}}